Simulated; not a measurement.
{"material": "amorphous Si₀.₇Mg₀.₃O₁.₇ on SiGe", "family": "amorphous insulators on silicon, germanium and other cubic channels", "design": {"channel": "SiGe", "host": "Si", "guest": "Mg", "share": 0.3, "nitrogen": 0}, "what": "band alignment of amorphous Si₀.₇Mg₀.₃O₁.₇ and SiGe(001), as the mean of 10 stacks", "method": "A stack is periodic, with two abrupt interfaces on SiGe(001), and has no native oxide, interlayer, hydrogen or fixed charge. The insulator has just enough extra anions to take the electrons of the faces' cut bonds. The channel is an unstrained, ordered cell of eight atoms, and not a random alloy. The insulator was melted and quenched between the faces by the learned potential PET-MAD, with every mass set to 25 u, under restraints that keep the channel whole, its back bonds free of anions, the anions apart and the film unpolarised. Then r²SCAN relaxed it for up to about eight steps at one k-point, with the channel's inner planes held, and lined up the two sides by the potentials at their atoms. The insulator's edges are medians over 6 cells of the glass alone, which PET-MAD quenched and r²SCAN relaxed. They are from PBE0 with 1/ε∞ of exact exchange, in one snapshot of PET-MAD's zero-point and 300 K vibrations. The channel's edges are HSE06's at r²SCAN's lattice, with the valence edge raised as spin–orbit coupling raises r²SCAN's. The code is our DFT code, but for the channel's lattice and spin–orbit shift and the glass's ε∞, which are VASP's. The optical permittivity is from r²SCAN in VASP.", "check_against_measurements": {"summary": "This method failed its check, against internal photoemission from one group on 12 channels and photoemission from seven groups on silicon. Between channels, a change in the insulator's conduction edge over the channel's valence edge was 0.68 eV off (root mean square), where 0.5 was allowed and predicting no change gives 0.70. A change of insulator was 0.69 eV off for electrons, against 0.64, and 0.87 for holes, against 0.92. Without silica, both were about twice as far off as predicting no change. Against internal photoemission, the conduction edges of insulators other than silica lay 0.5 eV too low on silicon, on average, and 0.5 eV too high on germanium. Barriers for holes were 0.7 eV too high on average, and Al₂O₃'s and HfO₂'s on silicon 0.9 to 2.3 eV too high. Nine of the alloy channels weren't compared, SiGe among them. The channel's gap, which the barrier for electrons subtracts, is unchecked, as are the density, the permittivity and the bonds.", "properties": {}}, "caveats": ["The potential feels no long-range field, and it sets where the ions near the interface end up, and so the interface's dipole. Melting eight pairs again in r²SCAN moved their mean barriers by up to 0.7 eV, and the standard errors leave that out.", "A stack has a gap if r²SCAN gives it over 0.3 eV at its one k-point. The others are averaged in, and the mean is unsound if they are the majority.", "By our own rule, a cell is partly crystallised if its cations' strongest Bragg peak is over half a perfect crystal's. Glassy ones have 0.15 to 0.4 of it, and some lie between.", "The hybrid's gaps of these glasses can miss those of real films by about 2 eV either way. Silica's is 9.9 eV against a measured 8.9 (Afanas'ev and Stesmans, 2000)."], "percent_of_stacks_with_a_gap": 100.0, "channel_gap_ev": 0.881, "values": {"electron_barrier_ev": 2.66, "hole_barrier_ev": 4.903, "insulator_gap_ev": 8.444, "density_g_cm3": 2.365, "optical_permittivity": 2.247}, "standard_errors_of_sampling": {"electron_barrier_ev": 0.195, "hole_barrier_ev": 0.179, "insulator_gap_ev": 0.08, "density_g_cm3": 0.009, "optical_permittivity": 0.009}, "standard_deviation_between_stacks_ev": 0.55, "with_the_glass_edges_from": {"r2scan": {"electron_barrier_ev": 1.532, "hole_barrier_ev": 2.439}, "hse06": {"electron_barrier_ev": 1.785, "hole_barrier_ev": 3.286}, "dielectric_dependent_pbe0_at_rest": {"electron_barrier_ev": 2.763, "hole_barrier_ev": 5.048}}, "partly_crystallised_but_counted_with_the_rest": {"stacks": "0 of 10", "cells_of_the_glass": "0 of 6"}, "definitions": "The barrier for holes is the channel's valence edge less the insulator's, and that for electrons is the insulator's conduction edge less the channel's. By our own rule, the glass's valence edge passes over one filled level for every 20 anions, which in oxides usually puts it 0.2 to 0.7 eV under the highest, and with nitrogen can put it further. Its conduction edge passes over up to as many empty levels that are spread over fewer than ten atoms.", "run_times": ["r²SCAN and HSE06 on the channel's crystal in our DFT code (8 atoms): 40 s on 16 vCPUs (AMD EPYC).", "melt, quench and vibrations of the glass with PET-MAD, 6 runs (119 atoms): 2,478 to 2,575 s each on 4 vCPUs (AMD EPYC).", "r²SCAN relaxation of the glass in our DFT code, 6 runs (119 atoms): 84 to 289 s each on 16 vCPUs (AMD EPYC).", "levels of the glass in our DFT code, once with HSE06 and twice with dielectric-dependent PBE0, 6 runs (119 atoms): 257 to 471 s each on 16 vCPUs (AMD EPYC, Intel Xeon).", "melt and quench of the insulator on the channel with PET-MAD, 10 runs (239 atoms): 712 to 1,628 s each on 16 vCPUs (AMD EPYC, Intel Xeon).", "r²SCAN relaxation of the stack in our DFT code, 10 runs (239 atoms): 138 to 617 s each on 16 vCPUs (AMD EPYC, Intel Xeon)."]}